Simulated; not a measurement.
{"formula": "BaSe2S", "space_group": "P-42_1m", "property": "Raman spectrum", "method": {"name": "harmonic modes at Γ, from force constants by displacements in r²SCAN+rVV10, and Born charges and Raman tensors by perturbation theory in r²SCAN, with Placzek's formula for a powder's areas at 532 nm and 300 K, off resonance", "program": "The DFT code, with our own scripts for the modes, their symmetries and their areas", "known_error": "In our tests on 40 insulators, half of 110 measured Raman lines were met within 1.4%, and nine in ten within 7%; the line of largest area was the one that is measured strongest in 8 of 10 crystals (whose spectra we took from memory), and no efficiency was set against a measured one."}, "notes": ["Strongest means of largest area. Widths aren't calculated, and a narrow line may stand taller.", "Only a few kinds of bond are examined in naming a mode's motion, so it may also stretch others.", "Polar modes are given at their transverse frequencies, with only the Raman area that is scattered within about 15 cm⁻¹ of those. Their longitudinal and oblique waves scatter at other frequencies, and are left out of the lines, the total and the shares.", "The remaining notes are on the crystal's structure and ground state.", "The gap in r²SCAN+rVV10 is typically 20 to 30% too narrow, by our tests."], "caution": "Some of these results are doubtful; see the notes after them.", "values": {"lines_allowed_by_symmetry": 14, "strongest_line_cm-1": 335, "strongest_line_percent_of_area": 41, "strongest_line_efficiency_1e-9_per_cm_per_sr": 3100, "total_efficiency_1e-9_per_cm_per_sr": 7500, "lines": [{"frequency_cm-1": 66, "symmetry": "E", "area_percent_of_strongest": 4, "kinetic_energy_and_motion": "Se 48%, Ba 40%; shifts Se₂S groups"}, {"frequency_cm-1": 74, "symmetry": "A1", "area_percent_of_strongest": 12, "kinetic_energy_and_motion": "Se 80%, S 20%; shifts Se₂S groups"}, {"frequency_cm-1": 75, "symmetry": "B1", "area_percent_of_strongest": "<1", "kinetic_energy_and_motion": "Ba 92%"}, {"frequency_cm-1": 81, "symmetry": "E", "area_percent_of_strongest": "<1", "kinetic_energy_and_motion": "Ba 83%"}, {"frequency_cm-1": 101, "symmetry": "E", "area_percent_of_strongest": 3, "kinetic_energy_and_motion": "Se 81%; turns Se₂S groups"}, {"frequency_cm-1": 104, "symmetry": "B2", "area_percent_of_strongest": 1, "kinetic_energy_and_motion": "Ba 57%, Se 31%"}, {"frequency_cm-1": 123, "symmetry": "B1", "area_percent_of_strongest": 12, "kinetic_energy_and_motion": "Se 92%; turns Se₂S groups"}, {"frequency_cm-1": 124, "symmetry": "E", "area_percent_of_strongest": 6, "kinetic_energy_and_motion": "Se 54%, S 24%, Ba 22%; shifts Se₂S groups"}, {"frequency_cm-1": 137, "symmetry": "A1", "area_percent_of_strongest": 50, "kinetic_energy_and_motion": "Se 91%; bends Se₂S groups"}, {"frequency_cm-1": 143, "symmetry": "B2", "area_percent_of_strongest": 27, "kinetic_energy_and_motion": "Se 86%; bends Se₂S groups"}, {"frequency_cm-1": 150, "symmetry": "E", "area_percent_of_strongest": 1, "kinetic_energy_and_motion": "S 68%, Se 30%; turns Se₂S groups"}, {"frequency_cm-1": 330, "symmetry": "B2", "area_percent_of_strongest": 23, "kinetic_energy_and_motion": "S 66%, Se 34%; stretches Se–S symmetrically"}, {"frequency_cm-1": 335, "symmetry": "A1", "area_percent_of_strongest": 100, "kinetic_energy_and_motion": "S 70%, Se 30%; stretches Se–S symmetrically"}, {"frequency_cm-1": 364, "symmetry": "E", "area_percent_of_strongest": 6, "kinetic_energy_and_motion": "S 76%, Se 24%; stretches Se–S antisymmetrically"}], "optical_modes_by_where_symmetry_allows_them": {"Raman": "3A1 + 2B1", "Raman and infrared": "3B2 + 6E", "neither Raman nor infrared": "A2"}, "mean_electronic_permittivity": 6.42}, "structure": {"cell": {"a": 7.139, "c": 4.301}, "sites": [["Ba", "2a", 0, 0, 0], ["Se", "4e", 0.1872, 0.6872, 0.4787], ["S", "2c", 0, 0.5, 0.1984]], "relaxed_in": "r²SCAN+rVV10", "starting_structure": "a calculated one from the Open Quantum Materials Database"}, "ground_state": {"method": "r²SCAN+rVV10", "program": "dft", "energy_above_hull_meV_per_atom": 52, "magnetic_order": "none"}, "notes_on_the_results": {"notes": ["In the vibration at 335 cm⁻¹, with the largest move of an atom taken as 0.1 Å, the first-order changes of length include +0.08 Å for Se–S (2.24 Å long) and −0.02 to +0.01 Å for Ba–Se (3.32 to 3.44 Å long).", "With a least direct gap of only 1.38 eV in r²SCAN+rVV10, the Raman strengths are rough, and in our test a gap of 1.2 eV gave ZnO the wrong strongest line. They grow fast as a gap narrows, so any error in the gap shows in them, and a laser of 2.33 eV that is near the real gap, or above it, gives other strengths, by resonance.", "A separate calculation of its harmonic spectrum, by frozen waves, found no imaginary mode at its own wavevectors."]}, "run_times": {"this_property": ["r²SCAN+rVV10 finite-difference Γ-point phonons with their ground state (8 atoms, 90 k-points): 35 s on 16 vCPUs (AMD EPYC).", "r²SCAN DFPT permittivity and Born charges with their ground state (8 atoms, 90 k-points, further k-points of its own for the field's response): 25 s on 16 vCPUs (AMD EPYC).", "r²SCAN DFPT Raman tensors and χ⁽²⁾ with their ground state (8 atoms, 96 k-points, 324-point k-mesh for the density and further k-points of its own for the field's response): 2.8 min on 16 vCPUs (AMD EPYC).", "Together these used 61 vCPU-minutes."]}}